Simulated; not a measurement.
{"formula": "Ba6As2O", "space_group": "P2_1/c", "property": "electric field gradients and quadrupole couplings", "method": {"name": "r²SCAN+rVV10", "program": "dft", "known_error": "In our tests on 74 crystals, none a known magnet or with a U, 83 quadrupole couplings lay typically 10% from the measured ones, but small ones can be far off, and in four salts with nearly degenerate d orbitals Fe's Mössbauer splittings were mostly 1.6 to 3 times too large."}, "notes": ["The gradients are for atoms at rest. Vzz is the tensor's principal value of largest size. A coupling is the size of eQVzz/h, for the isotope's tabulated quadrupole moment Q (Stone, IAEA, INDC(NDS)-0833, 2021). A site's number counts its element's sites in the structure's order.", "The gradients are those of the magnetic state, whose order, uneven filling of the orbitals or slight distortion can give a site a gradient or an asymmetry that the structure's symmetry forbids. Where it makes a site's atoms differ, the largest is given. An NQR line leaves out the hyperfine field of that order, which would split it.", "The remaining notes are on the crystal's structure and ground state.", "r²SCAN+rVV10 can give a metal moments that are too large, or that the real one lacks, and can choose the wrong order."], "caution": "Some of these results are doubtful; see the notes after them.", "structure": {"cell": {"a": 7.286, "b": 8.65, "c": 12.636, "beta": 124.11}, "sites": [["Ba", "4e", 0.1205, 0.0257, 0.2438], ["Ba", "4e", 0.1991, 0.697, 0.0567], ["Ba", "4e", 0.3729, 0.1524, 0.0556], ["As", "4e", 0.3126, 0.1219, 0.7453], ["O", "2a", 0, 0, 0]], "relaxed_in": "r²SCAN+rVV10", "starting_structure": "a calculated one from the Alexandria database"}, "values": {"sites": {"Ba1": {"Vzz_1e21_V_per_m2": 7.66, "asymmetry": 0.96, "isotope": "137Ba", "quadrupole_coupling_size_MHz": 43.7, "highest_NQR_line_MHz": 25.0}, "Ba2": {"Vzz_1e21_V_per_m2": 11.6, "asymmetry": 0.45, "isotope": "137Ba", "quadrupole_coupling_size_MHz": 66.4, "highest_NQR_line_MHz": 34.3}, "Ba3": {"Vzz_1e21_V_per_m2": null}, "As": {"Vzz_1e21_V_per_m2": 4.56, "asymmetry": 0.99, "isotope": "75As", "quadrupole_coupling_size_MHz": 34.3, "highest_NQR_line_MHz": 19.8}, "O": {"Vzz_1e21_V_per_m2": 1.18, "asymmetry": 0.61, "isotope": "17O", "quadrupole_coupling_size_MHz": 0.729, "highest_NQR_line_MHz": 0.206}}}, "ground_state": {"method": "r²SCAN+rVV10", "program": "dft", "energy_above_hull_meV_per_atom": 70, "magnetic_order": "ferromagnetic", "kind_of_order_is_decided_in_this_method": false}, "notes_on_the_results": {"notes": ["In 10²¹ V/m², Vzz comes out as −5.35 (asymmetry 0.37) at Ba3. That isn't given as a value, since it changes much with the k-points.", "At As, a coarser mesh of k-points changes the gradient by 13%.", "By Löwdin's projections, As's p orbital along the axis of Vzz holds 1.31 electrons, and the two across it 1.33 each on average. These counts move charge from anions to cations, so they compare only between sites with like neighbours, and to about 0.03 electron. In our tests an imbalance of under 0.2 electron followed the gradient poorly.", "At Ba1, Ba2 and O, a coarser mesh of k-points may change the gradient by up to a quarter, or by 0.04 × 10²¹ V/m² where it is small.", "Where the asymmetry is near 1, Vzz's sign and axis say little.", "The remaining notes are on the crystal's structure and ground state.", "The magnetic order is undecided, since the runs disagree on how the lowest states rank."]}, "run_times": {"this_property": ["r²SCAN+rVV10 single point with electric field gradients (18 atoms, 300 k-points, spin-polarised): 14 min on 32 vCPUs (AMD EPYC).", "r²SCAN+rVV10 single point with electric field gradients (18 atoms, 144 k-points, spin-polarised): 3.3 min on 16 vCPUs (AMD EPYC).", "r²SCAN+rVV10 single point (18 atoms, 144 k-points, spin-polarised): 5.1 min on 16 vCPUs (AMD EPYC).", "Together these used 9.5 vCPU-hours."]}}